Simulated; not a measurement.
{"material": "amorphous SiO₂/largely crystalline HfO₂ with an oxide layer of Pa, at 3.6×10¹⁴ cations/cm²", "family": "thinner and thicker dipole layers between amorphous silica and largely crystalline hafnia", "design": {"dopant": "Pa", "codopant": null, "share": 50, "cations": 4}, "added_cations_1e14_per_cm2": {"Pa": 3.63}, "method": "Learned potentials made this structure. NEP89 quenched the two films, and PET-MAD relaxed them, and then, with every mass set to 25 u, melted the middle of the stack at 5000 K, held it at 3200 K for 4.5 ps, cooled it to 1400 K in 9 ps and then to 100 K, and relaxed it. r²SCAN at 500 eV (PAW, Γ point, dipole correction) then relaxed it for up to 12 steps, towards 0.12 eV/Å. Atoms tagged 0 stayed where the potentials put them, and those tagged 2 moved as one body. The undoped stacks' and crystalline oxides' values were calculated beforehand in the DFT code, with the same PAW files. A threshold shift is the vacuum step of a blank, which is the same stack with a layer of HfO₂, less this stack's. The blank's layer has as many cations as this one. What HSE06 adds to the blank is taken from a blank with eight. No cell was tested for whether bonds still join the silica to the hafnia.", "check_against_measurements": "At this dose the method failed its check. With La, Al and Y, mean shifts from the blank were 0.165 V off, where predicting no shift gives 0.166, though the three came out in the measured order. From the stack with no layer, which wasn't the check's zero, they were 0.05 V off. The measured values were interpolated or scaled from other doses, and the other elements and quantities are unchecked at this one. No measured shift was compared for Pa.", "limits": "There is no silicon channel, gate metal or fixed charge, and the layer was put at the interface by hand. The potentials have no explicit long-range electrostatics. PET-MAD's energies favour large dipoles more than r²SCAN's do, so it probably exaggerates differences between layers. The slab's free faces can set its gap. The melt's height is fixed by an assumed volume for each oxide, which the added thickness mostly repeats.", "note": "This is one small glass. Its step scatters from glass to glass by 0.6 to 1.2 V, depending on the layer, so only the mean of many is a prediction. A state's shares are as the DFT code divides it among the atoms, and another division would give other shares.", "zero_of_the_shifts": "The blank only adds HfO₂ to HfO₂, which should shift nothing, yet its vacuum step lies 0.21 ± 0.05 V from that of the stack with no layer, for an unknown cause. So the zero of these shifts is unsure by about that much, and those from the blank were mostly more negative than the measured ones.", "threshold_shift_of_all_cells_V": {"mean": -0.233, "standard_error": 0.067, "cells": 126, "mean_from_the_stack_with_no_layer": -0.027}, "r2SCAN": {"vacuum_step_hafnia_less_silica_eV": -1.313, "slab_gap_eV": 3.099, "highest_filled_state_shares": {"Si": 0.0, "O": 0.95, "Hf": 0.03, "Pa": 0.02}, "lowest_empty_state_shares": {"Si": 0.0, "O": 0.08, "Hf": 0.0, "Pa": 0.92}, "threshold_shift_V": -0.043, "largest_force_left_eV_per_angstrom": 0.114, "dopants": {"Pa": {"effective_coordination_number": 5.41, "oxygen_bond_angstrom": 2.167, "share_of_its_oxygens_on_Si": 0.43, "share_of_its_oxygens_on_Hf": 0.62}}, "Si_O_Si_bridges": 41, "oxygens_on_one_Si": 14, "O_O_bonds": 0}, "structure_from_the_learned_potentials": {"cell_angstrom": [10.5, 10.5, 28.0], "elements": "Si Si O O O O Si Si O Si Si Si O O Si O O O O O Si Si Si O Si Si O O Si Si O Si O O O O O Si Si O O O O O O O O O O O Si O Si O O O Si O O O Si O O O O O O O O Si Si O O O O O O O O Hf Hf O Hf Hf O O Hf O O Hf Hf O O O Hf O O O O O O O Hf O O Hf Hf Hf Hf O O Hf Hf O O O Hf Hf O O O O O O Hf O O Hf Hf O O O O Hf O O Hf O O O Hf O Hf O O Pa Pa Pa O O O O O O O O O Pa", "tags": "01010001011101111101010101100000111011110001101110110101101000011001101012222211222222211221121212121111111222211221222111212212121221111122111111111111111111", "positions_angstrom": [[0.085, 1.847, 6.229], [1.033, 8.14, 9.241], [5.733, 1.923, 8.892], [1.52, 2.937, 11.376], [9.48, 2.924, 5.598], [9.494, 8.159, 6.169], [8.336, 3.964, 6.225], [1.732, 9.434, 12.008], [6.788, 7.422, 5.94], [3.152, 3.023, 11.297], [6.866, 1.624, 10.003], [1.738, 0.573, 15.382], [6.843, 3.628, 5.65], [3.667, 4.297, 12.184], [4.415, 8.284, 11.31], [2.427, 9.337, 19.078], [5.914, 8.554, 11.919], [8.735, 8.709, 15.082], [8.656, 5.58, 6.121], [8.904, 6.936, 13.093], [0.212, 9.227, 6.52], [0.557, 4.196, 10.991], [4.4, 2.756, 8.497], [10.004, 4.695, 12.111], [8.275, 7.118, 6.601], [8.705, 7.303, 9.709], [1.291, 9.047, 10.516], [4.267, 8.167, 5.158], [3.259, 9.254, 5.908], [3.869, 7.798, 8.276], [1.657, 8.867, 5.797], [5.261, 3.991, 5.911], [5.708, 4.232, 16.909], [8.234, 6.07, 10.657], [3.804, 6.877, 11.838], [4.216, 2.88, 5.286], [3.389, 9.446, 11.86], [7.423, 3.07, 12.615], [8.651, 7.106, 14.712], [3.586, 3.289, 9.756], [1.594, 2.156, 5.68], [10.28, 0.24, 6.033], [2.362, 7.375, 8.704], [4.622, 8.131, 9.685], [1.354, 8.216, 13.025], [8.092, 7.309, 8.222], [8.379, 1.632, 9.402], [3.888, 1.744, 11.892], [6.819, 2.776, 11.146], [3.715, 9.208, 7.479], [8.706, 5.648, 12.149], [8.192, 8.646, 10.422], [5.203, 6.975, 5.837], [7.543, 4.702, 12.804], [8.313, 3.641, 7.806], [9.935, 6.397, 15.465], [7.228, 9.437, 11.455], [0.012, 2.103, 7.831], [10.312, 7.126, 9.565], [4.516, 6.73, 7.277], [3.172, 1.799, 5.957], [5.078, 5.465, 5.212], [3.427, 1.845, 7.568], [1.656, 5.444, 10.988], [10.127, 3.737, 9.736], [3.462, 0.288, 5.401], [4.916, 3.97, 7.524], [8.147, 9.948, 12.673], [6.576, 0.196, 10.664], [9.313, 2.744, 8.699], [2.786, 5.674, 12.177], [0.502, 9.185, 8.139], [4.472, 5.757, 15.275], [4.338, 4.065, 21.029], [1.861, 2.31, 22.787], [4.67, 5.814, 22.841], [9.92, 2.307, 22.842], [1.862, 5.812, 22.788], [8.739, 2.24, 12.96], [9.51, 5.844, 17.517], [3.227, 9.311, 21.314], [7.11, 9.313, 22.786], [5.815, 7.56, 22.416], [0.564, 4.057, 22.417], [4.338, 0.562, 21.03], [1.81, 7.562, 20.828], [0.563, 7.558, 22.415], [5.236, 7.677, 17.174], [8.186, 9.35, 19.138], [0.566, 0.558, 22.417], [8.478, 9.31, 21.314], [6.256, 2.895, 13.733], [4.328, 2.868, 15.161], [9.59, 0.559, 21.029], [5.995, 4.703, 14.963], [7.06, 7.558, 20.828], [7.209, 6.357, 14.988], [1.861, 9.31, 22.787], [10.229, 0.284, 17.956], [7.112, 5.813, 22.788], [5.699, 5.788, 18.853], [5.743, 2.29, 18.71], [9.524, 2.38, 17.466], [3.696, 8.408, 14.871], [0.967, 9.622, 15.456], [1.667, 7.487, 18.722], [1.548, 4.113, 18.71], [3.227, 5.814, 21.314], [5.813, 0.561, 22.416], [4.669, 9.311, 22.841], [7.108, 2.31, 22.786], [9.085, 9.308, 17.124], [6.5, 0.27, 18.75], [9.921, 5.808, 22.839], [1.81, 4.061, 20.831], [3.104, 0.526, 14.556], [8.477, 2.308, 21.315], [8.478, 5.809, 21.314], [4.667, 2.314, 22.842], [5.843, 0.041, 14.2], [2.968, 2.23, 19.151], [0.043, 7.926, 17.634], [9.588, 4.057, 21.03], [0.799, 0.129, 12.555], [3.228, 2.313, 21.314], [7.06, 0.56, 20.83], [2.159, 1.081, 16.893], [5.812, 4.062, 22.418], [4.603, 1.514, 13.711], [7.058, 4.062, 20.831], [8.239, 5.713, 19.202], [1.81, 0.563, 20.829], [9.589, 7.56, 21.027], [6.704, 7.6, 18.764], [0.444, 2.426, 18.994], [3.006, 5.876, 19.167], [6.933, 4.064, 18.666], [8.257, 4.096, 17.12], [4.339, 7.563, 21.027], [9.92, 9.308, 22.841], [1.492, 0.648, 18.789], [0.438, 5.805, 18.981], [4.249, 5.838, 17.359], [4.881, 0.349, 17.09], [2.496, 6.97, 16.906], [5.485, 9.121, 15.632], [9.576, 0.479, 13.916], [1.727, 7.474, 14.916], [7.086, 9.853, 16.977], [0.203, 4.069, 17.152], [3.004, 4.147, 17.27], [8.083, 7.395, 17.308], [8.864, 0.999, 15.942], [0.663, 1.643, 14.826], [2.139, 5.816, 13.654], [5.544, 9.225, 19.288], [8.252, 2.317, 19.046], [4.13, 2.307, 17.195]]}, "structure_after_r2SCAN": {"cell_angstrom": [10.5, 10.5, 28.0], "elements": "Si Si O O O O Si Si O Si Si Si O O Si O O O O O Si Si Si O Si Si O O Si Si O Si O O O O O Si Si O O O O O O O O O O O Si O Si O O O Si O O O Si O O O O O O O O Si Si O O O O O O O O Hf Hf O Hf Hf O O Hf O O Hf Hf O O O Hf O O O O O O O Hf O O Hf Hf Hf Hf O O Hf Hf O O O Hf Hf O O O O O O Hf O O Hf Hf O O O O Hf O O Hf O O O Hf O Hf O O Pa Pa Pa O O O O O O O O O Pa", "tags": "01010001011101111101010101100000111011110001101110110101101000011001101012222211222222211221121212121111111222211221222111212212121221111122111111111111111111", "positions_angstrom": [[0.085, 1.847, 6.229], [1.014, 8.108, 9.224], [5.733, 1.923, 8.892], [1.539, 2.828, 11.365], [9.48, 2.924, 5.598], [9.494, 8.159, 6.169], [8.336, 3.964, 6.225], [1.679, 9.26, 12.058], [6.788, 7.422, 5.94], [3.174, 2.918, 11.306], [6.876, 1.506, 9.946], [1.652, 0.353, 15.406], [6.843, 3.628, 5.65], [3.666, 4.177, 12.224], [4.387, 8.176, 11.31], [2.32, 8.984, 19.099], [5.889, 8.45, 11.893], [8.654, 8.406, 15.11], [8.656, 5.58, 6.121], [8.814, 6.735, 13.1], [0.212, 9.227, 6.52], [0.574, 4.095, 11.013], [4.4, 2.756, 8.497], [10.016, 4.552, 12.15], [8.275, 7.118, 6.601], [8.724, 7.184, 9.698], [1.221, 8.953, 10.554], [4.267, 8.167, 5.158], [3.259, 9.254, 5.908], [3.869, 7.798, 8.276], [1.657, 8.867, 5.797], [5.261, 3.991, 5.911], [5.595, 3.881, 16.997], [8.275, 5.914, 10.614], [3.813, 6.752, 11.827], [4.216, 2.88, 5.286], [3.34, 9.306, 11.893], [7.424, 2.865, 12.63], [8.576, 6.803, 14.724], [3.607, 3.258, 9.781], [1.594, 2.156, 5.68], [10.28, 0.24, 6.033], [2.362, 7.375, 8.704], [4.612, 8.087, 9.692], [1.324, 8.02, 13.052], [8.092, 7.309, 8.222], [8.386, 1.589, 9.349], [3.899, 1.623, 11.891], [6.838, 2.558, 11.17], [3.715, 9.208, 7.479], [8.684, 5.462, 12.118], [8.238, 8.492, 10.49], [5.203, 6.975, 5.837], [7.533, 4.491, 12.742], [8.313, 3.641, 7.806], [9.874, 6.102, 15.462], [7.203, 9.315, 11.412], [0.012, 2.103, 7.831], [10.326, 7.042, 9.501], [4.516, 6.73, 7.277], [3.172, 1.799, 5.957], [5.078, 5.465, 5.212], [3.427, 1.845, 7.568], [1.657, 5.349, 11.022], [10.128, 3.698, 9.754], [3.462, 0.288, 5.401], [4.916, 3.97, 7.524], [8.045, 9.867, 12.669], [6.601, 0.026, 10.51], [9.313, 2.744, 8.699], [2.794, 5.558, 12.202], [0.502, 9.185, 8.139], [4.466, 5.469, 15.328], [4.237, 3.699, 21.054], [1.76, 1.943, 22.811], [4.569, 5.448, 22.865], [9.819, 1.941, 22.866], [1.76, 5.446, 22.812], [8.728, 2.05, 13.066], [9.415, 5.483, 17.511], [3.126, 8.945, 21.338], [7.009, 8.947, 22.81], [5.714, 7.194, 22.44], [0.463, 3.69, 22.441], [4.237, 0.196, 21.054], [1.709, 7.196, 20.853], [0.462, 7.192, 22.44], [5.148, 7.354, 17.227], [8.103, 9.002, 19.17], [0.465, 0.191, 22.441], [8.377, 8.944, 21.338], [6.241, 2.646, 13.721], [4.376, 2.604, 15.2], [9.489, 0.193, 21.053], [5.942, 4.353, 15.05], [6.959, 7.192, 20.853], [7.193, 5.986, 15.032], [1.76, 8.944, 22.811], [10.147, -0.054, 17.956], [7.011, 5.447, 22.813], [5.599, 5.449, 18.895], [5.621, 1.931, 18.751], [9.44, 2.033, 17.463], [3.51, 8.224, 15.009], [0.859, 9.415, 15.394], [1.568, 7.135, 18.733], [1.452, 3.763, 18.728], [3.126, 5.448, 21.338], [5.712, 0.194, 22.441], [4.568, 8.944, 22.865], [7.007, 1.944, 22.81], [8.99, 8.964, 17.161], [6.405, -0.074, 18.807], [9.82, 5.442, 22.863], [1.709, 3.695, 20.855], [2.993, 0.413, 14.54], [8.376, 1.942, 21.339], [8.376, 5.442, 21.338], [4.566, 1.948, 22.866], [5.691, -0.257, 14.276], [2.867, 1.879, 19.16], [-0.009, 7.621, 17.6], [9.487, 3.69, 21.054], [0.746, -0.053, 12.65], [3.126, 1.947, 21.338], [6.959, 0.194, 20.854], [2.119, 0.731, 16.938], [5.711, 3.696, 22.442], [4.566, 1.278, 13.715], [6.956, 3.696, 20.855], [8.154, 5.331, 19.211], [1.709, 0.197, 20.853], [9.487, 7.193, 21.051], [6.609, 7.253, 18.797], [0.34, 2.077, 19.006], [2.901, 5.527, 19.186], [6.848, 3.713, 18.7], [8.152, 3.75, 17.113], [4.238, 7.196, 21.052], [9.819, 8.942, 22.865], [1.398, 0.301, 18.817], [0.333, 5.467, 18.975], [4.157, 5.502, 17.39], [4.783, -0.014, 17.123], [2.404, 6.625, 16.92], [5.382, 8.817, 15.718], [9.5, 0.247, 13.967], [1.61, 7.255, 14.973], [6.99, 9.506, 17.03], [0.12, 3.726, 17.164], [2.93, 3.785, 17.305], [8.015, 7.054, 17.354], [8.743, 0.683, 15.952], [0.533, 1.434, 14.972], [2.155, 5.688, 13.688], [5.464, 8.875, 19.345], [8.145, 1.953, 19.04], [4.067, 1.969, 17.226]]}, "run_times": ["melt and quench of 2 cells with the learned potential PET-MAD, 64 runs (158 atoms): 2,570 to 5,644 s each on 4 vCPUs (AMD EPYC, Intel Xeon).", "r²SCAN relaxation, 128 runs (158 atoms): 248 to 4,506 s each on 16 vCPUs (AMD EPYC, Intel Xeon).", "HSE06 single point, 4 runs (158 atoms): 393 to 903 s each on 16 vCPUs (AMD EPYC, Intel Xeon)."]}